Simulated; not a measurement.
{"fragment": "N(CH3)2", "formula": "C2H6N", "face": "Ir(111)", "about": "Part of a network of reactions for the thermal atomic layer deposition of Ir on itself. The slab was cut from the crystal at rev-vdW-DF2's lattice (a = 3.859 Å), and is 11.1 Å thick, with its lowest 67% of atoms held. In rev-vdW-DF2's tests of this slab with Cl, CO and an adatom, a finer k-mesh than the energies' moved an energy of adsorption by up to 0.02 eV (1.0%), a wider cell (where the site was the same) by 0.05 eV (2.3%), and more held layers by 0.06 eV (2.9%), where the percentages are of those energies' mean size.", "method": "Plane-wave PAW DFT. rev-vdW-DF2 made the structures and vibrations, from starts that learned potentials proposed, and r²SCAN+rVV10, optB88-vdW and RPBE are single points on those structures. optB88-vdW is close kin to rev-vdW-DF2, so their agreement shows little, and RPBE has no dispersion, so it binds large fragments too weakly. A star marks what is adsorbed. Each fragment is alone in its cell on a clean face, where a film that grows is crowded and rough. Energies are electronic, with no zero-point energy unless they say so. The slab is Ir96, with its lowest 64 atoms held, in a cell of 1.03 nm² by 27.5 Å, with a dipole correction. Its k-mesh is 2×2 shifted for structures and 3×3 shifted for energies, which are extrapolated from a Gaussian smearing of 0.2 eV. Each energy had a search for lower electronic states. rev-vdW-DF2's also tested for a magnet, and the other methods have spin only where it found one. Free molecules and solids were relaxed in rev-vdW-DF2 too, in cells and meshes of their own, and each method has one cutoff for them and the slab. Atoms count as bonded within 1.22 times the sum of their covalent radii plus 0.1 Å, and hollows of different stacking aren't told apart. Wavenumbers are with the slab held still, so by the reduced mass the stretch of a bond to one of its atoms is too low, by up to about half where that atom is much the lighter.", "search": "The learned potential PET-MAD relaxed 112 starts, which were made by docking it at random sites. It then tried 64 changes to the lowest. Another learned potential relaxed 144 more starts. DFT relaxed 3 of the proposed structures.", "known_errors": ["Against 9 binding energies of H, O and small molecules on Ru, Rh and Ir, derived from measurements, the mean absolute error was 0.33 eV (29% of the mean size) in rev-vdW-DF2, 0.49 (43%) in r²SCAN+rVV10, 0.33 (29%) in optB88-vdW and 0.29 (25%) in RPBE. In rev-vdW-DF2, all of them were too strong. RPBE's error is mostly that of NH₃ and two alkanes, which it binds too weakly or not at all. In rev-vdW-DF2, 7 differences between them of over 0.2 eV (0.61 on average) were 25% off, and 100% had the right sign. So rev-vdW-DF2 missed our pass mark (0.2 eV and 25%, with differences under 50% off and 85% right in sign). Trends between faces are barely tested. No measured case had a halogen, a precursor or a large ligand, or was on Mo or a compound.", "A random 75 early fragments were searched again, about three times as hard and from another seed. In rev-vdW-DF2 that found a state over 0.1 eV lower (3% of a mean formation energy) in 6 of them, by at most 0.8 eV. The larger ones among them had had about 50 to 65 starts on PET-MAD, where later ones have 112."], "first_starts_that_became_something_else_on_PET-MAD": {"CH3NCH2* + H*": 14, "CH3NCH* + 2 H*": 1}, "formation_energy_eV": {"reaction": "2 CH4(g) + NH3(g) → N(CH3)2* + 2.5 H2(g)", "rev-vdW-DF2": 1.17, "r²SCAN+rVV10": 1.2, "optB88-vdW": 1.16, "RPBE": 2.56, "range": "1.40 eV, 92% of their mean size (0.04 eV without RPBE)", "signs": "agree"}, "in_rev-vdW-DF2": {"bonded": "N to 2 Ir", "bonds_to_the_slab_Å": {"N5–Ir(s)": [2.14, 2.14]}, "own_bonds_Å": {"C1–H2": 1.1, "C1–H3": 1.11, "C1–H4": 1.1, "C1–N5": 1.48, "N5–C6": 1.47, "C6–H7": 1.1, "C6–H8": 1.11, "C6–H9": 1.1}, "bader_charge_e": -0.14, "bader_charges_e": {"C1": 0.3, "H2": 0.03, "H3": 0.02, "H4": 0.03, "N5": -0.9, "C6": 0.3, "H7": 0.03, "H8": 0.02, "H9": 0.03}, "work_function_eV": {"clean": 5.75, "with_it": 4.75}, "d_band_centre_of_the_bonded_atoms_when_clean_eV": -2.13, "largest_move_of_a_slab_atom_Å": 0.13, "wavenumbers_cm-1": "125 132 169 214 257 291 323 427 514 889 982 1044 1096 1101 1155 1343 1368 1376 1403 1406 1423 2742 2766 2929 2934 2985 2986", "poses_and_their_eV_above_it_on_the_structures_mesh": [["N to 2 Ir", 0.0], ["N to 1 Ir", 0.27]], "structure_Å": "C1 0.00 0.00 2.68; H2 0.91 -0.01 3.31; H3 0.00 0.96 2.12; H4 -0.90 -0.01 3.32; N5 0.00 -1.17 1.79; C6 0.00 -2.36 2.67; H7 0.91 -2.35 3.30; H8 0.01 -3.31 2.09; H9 -0.90 -2.36 3.29; Ir(s) -1.34 -1.15 0.13; Ir(s) 1.34 -1.15 0.12"}, "run_times": ["a search for a fragment's poses with the learned potential PET-MAD (105 atoms): 829 s on 16 vCPUs (AMD EPYC).", "relaxations with a learned potential, and not DFT (105 atoms): 39 s on one shared H100.", "rev-vdW-DF2 relaxation of a slab, 4 runs (96 to 105 atoms): 58 to 222 s each on 16 vCPUs (AMD EPYC).", "rev-vdW-DF2 single point on a slab, with a search for lower electronic states, 3 runs (96 to 105 atoms): 30 to 877 s each on 16 vCPUs (AMD EPYC).", "r²SCAN+rVV10 single point on a slab, with a search for lower electronic states, 2 runs (96 to 105 atoms): 206 to 277 s each on 16 vCPUs (AMD EPYC).", "optB88-vdW single point on a slab, with a search for lower electronic states, 2 runs (96 to 105 atoms): 52 to 79 s each on 16 vCPUs (AMD EPYC).", "RPBE single point on a slab, with a search for lower electronic states, 2 runs (96 to 105 atoms): 39 to 89 s each on 16 vCPUs (AMD EPYC).", "rev-vdW-DF2 force constants of an adsorbate by finite differences in the DFT code, 2 runs (105 atoms): 683 to 904 s each on 16 vCPUs (AMD EPYC)."]}